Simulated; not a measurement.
{"material": "amorphous Si₂N₂O", "defect": "N vacancy", "method": "These results are calculated by density functional theory, in the hybrid HSE06 unless a key names another functional. The film is modelled by 6 periodic cells, with no surface, which were chosen from 32 for a low energy, a wide gap and few dangling bonds. First the learned potential PET-MAD-S 1.6 quenched 1 from the melt at about 60 K/ps, with springs to keep hot anions from pairing; learned NEP potentials quenched 5 from the melt at about 4 K/ps and a chosen density, with springs against gas molecules, and the learned PET-MAD-S 1.6 annealed those. r²SCAN then aged each by keeping whichever of over 100 local disturbances lowered it, and r²SCAN+rVV10 relaxed it to zero stress. Plain r²SCAN then relaxed its atoms once more. Each site is a random N atom of a cell. The film only relaxes about the defect, and isn't melted or annealed with it. The search can move the defect by a bond or more, and to another place at each charge. Our plane-wave PAW DFT code relaxed each charge at fixed volume and spin, first in r²SCAN (500 eV) from distorted starts and from the neighbouring charges' structures, and then in HSE06 (450 eV) from the best of those, at the k-point (¼, ¼, ¼), with Γ too for the band edges. Spin–orbit coupling and zero-point motion are left out. Charged cells have Kumagai and Oba's correction, and vertical levels that of Gake et al., both in our own code, with the film's dielectric constants from perturbation theory in r²SCAN, at Γ in one to three of its cells.", "known_error": "In our tests, mostly on vacancies, H and main-group guests in oxides and nitrides, a site's thermodynamic level in HSE06 moved by 0.05 eV in VASP at the same structures (root mean square), by 0.2 in a cell four times as large, and by 0.2 with 60% more starts, which moved a mean of six sites by 0.1. Most hardly moved, and a few by 1 eV or more. Those starts moved HSE06's vertical levels by 0.4 eV, and formation energies in both HSE06 and r²SCAN by 0.2, apart from two sites in Si₃N₄. Where we compared them, HSE06's gaps of such cells lay from about 1.5 eV under measured ones (SiO₂ and AlN) to about 1 over (Nb₂O₅), so whether a level near an edge is in a real film's gap isn't settled.", "check_against_measurements": "We found no measured level of an identified defect in an amorphous nitride. In HSE06, eleven vertical levels in amorphous oxides were 0.9 eV from measured absorption, photoemission and detrapping energies (root mean square), which misses our bar of 0.6, though an absorption also has the attraction that these leave out. The error in a change was 1.2 eV, against 2.1 for predicting none. HSE06's thermodynamic levels in two silicate glasses failed against redox potentials in melts: under 80% of pairs were in order, and changes were worse than predicting none. A melt compensates each charge and these cells don't, and the errors follow the defect's charge, by about 1 eV for each unit.", "warnings": ["Some of these results are doubtful; see the notes after them."], "definitions": "A level is the Fermi level at which two relaxed charges are equal in energy, whatever barrier lies between them. A vertical level keeps the atoms of its first charge, and has no attraction between electron and hole. Each method's edges are its own highest filled and lowest empty levels of the same cell with nothing added. They can be tail states, and they and the film's own traps can lie on the miscoordinated atoms that a fast quench leaves. U is the level at which a charge gains an electron less that at which it loses one. It is given only at sites where every carrier is on or beside the defect, so its mean needn't be the difference of the mean levels. A carrier counts as spread if under about half of it lies in a sphere of 15 atoms' volume. So small a cell can't hold a shallow, hydrogen-like state. A state with no unpaired electron is spin-restricted. Each method has its own state of each charge, which is the lowest that it found, except that one with a spread carrier has to be 0.7 eV lower to count, and one with a carrier trapped elsewhere 0.5 eV. Charges that weren't tried can be lower, as the film itself can trap further carriers. A bond is any contact within 0.45 Å of the covalent radii's sum that no third atom bridges at over 80°. Formation energies have the Fermi level at the method's own valence edge, and exchange atoms with N₂ molecules. They leave out what the glass itself gained, where undoing the defect shows a gain. That as first relaxed is of the vacancy where it was made, with no search. An atom's spin or share is that in its Voronoi cell.", "charges_tried": ["+2", "+1", "0", "−1"], "charges_left_out_as_too_large_for_the_cell": ["+3"], "site": "5 of 12", "place_angstrom": [6.63, 4.73, 0.22], "bonds_of_the_N_that_was_there_in_r2scan": "Si at 1.64, Si at 1.65 Å", "the_host_cells_atoms_by_number_of_bonds_in_r2scan": {"N": {"2": 1, "3": 41, "4": 2}, "O": {"2": 22}, "Si": {"4": 43, "5": 1}}, "structure_before_relaxing_made_from_the_r2scan_host": {"lattice_angstrom": [[11.337, 0.254, -0.166], [0.25, 10.984, -0.148], [-0.163, -0.148, 10.613]], "positions_angstrom": {"N1": [8.77, 9.13, 2.86], "N2": [8.17, 6.69, 4.06], "N3": [2.21, 6.44, 2.21], "N4": [10.74, 3.15, 1.56], "N5": [10.92, 9.67, 0.27], "N6": [0.51, 2.91, 10.1], "N7": [9.17, 7.46, 9.51], "N8": [11.46, 5.09, 3.51], "N9": [9.17, 4.62, 10.14], "N10": [5.64, 9.97, 2.73], "N11": [2.77, 4.83, 10.33], "N12": [8.68, 7.69, 6.68], "N13": [3.48, 1.18, 2.65], "N14": [6.34, 8.63, 5.38], "N15": [10.79, 10.63, 2.88], "N16": [7.32, 0.22, 6.13], "N17": [9.13, 4.55, 5.44], "N18": [8.39, 0.29, 0.86], "N19": [7.36, 4.24, 8.06], "N20": [2.13, 9.41, 2.17], "N21": [6.39, 2.25, 1.66], "N22": [3.69, 10.61, 0.24], "N23": [2.83, 3.4, 8.26], "N24": [6.66, 5.74, 5.85], "N25": [4.66, 9.15, 8.93], "N26": [-0.02, 8.02, 7.86], "N27": [7.24, 9.33, 8.19], "N28": [7.6, 2.59, 5.81], "N29": [10.2, 1.32, 5.37], "N30": [10.31, 1.21, 9.96], "N31": [4.44, 4.2, 2.03], "N32": [9.78, 2.94, 7.61], "N33": [3.45, 2.3, 0.21], "N34": [5.73, 0.41, 10.11], "N35": [-0.3, 5.66, 1.09], "N36": [4.19, 8.08, 0.94], "N37": [4.15, 10.43, 4.59], "N38": [1.0, 0.55, 1.45], "N39": [5.65, 1.64, 4.31], "N40": [7.08, 4.03, 3.27], "N41": [8.21, 1.09, 3.54], "N42": [3.41, 0.74, 8.56], "N43": [2.04, 3.66, 2.07], "O44": [8.64, 6.83, 1.38], "O45": [0.62, 1.98, 3.82], "O46": [2.84, 9.79, 6.75], "O47": [6.75, 6.8, 8.35], "O48": [4.02, 7.91, 3.65], "O49": [6.67, 9.06, 0.22], "O50": [5.06, 2.29, 6.97], "O51": [0.52, 1.46, 7.72], "O52": [2.27, 8.54, 9.3], "O53": [2.73, 1.44, 6.12], "O54": [5.36, 10.58, 6.89], "O55": [0.43, 7.13, 10.02], "O56": [11.25, 7.84, 2.88], "O57": [0.29, 3.57, 5.98], "O58": [11.05, 6.5, 5.73], "O59": [10.46, 8.98, 5.14], "O60": [1.41, 10.69, 4.75], "O61": [4.72, 5.31, 7.98], "O62": [9.66, 9.9, 8.8], "O63": [2.25, 6.2, 8.05], "O64": [7.69, 2.3, 9.94], "O65": [6.42, 7.59, 2.35], "Si66": [3.5, 2.73, 1.89], "Si67": [10.39, 7.86, 6.36], "Si68": [8.01, 7.57, 2.63], "Si69": [0.58, 3.35, 2.93], "Si70": [7.11, 1.43, 0.35], "Si71": [10.76, 5.04, 5.11], "Si72": [2.3, 3.22, 9.9], "Si73": [8.93, 10.81, 2.35], "Si74": [6.29, 5.47, 7.53], "Si75": [9.74, 10.73, 10.17], "Si76": [7.59, 3.95, 9.79], "Si77": [2.58, -0.01, 1.77], "Si78": [4.69, 0.44, 3.59], "Si79": [3.08, 7.94, 2.29], "Si80": [6.16, 4.05, 1.64], "Si81": [10.33, 8.99, 3.55], "Si82": [6.17, 1.63, 5.98], "Si83": [8.44, 3.68, 6.85], "Si84": [0.15, 1.75, 0.7], "Si85": [1.32, 7.36, 8.69], "Si86": [10.75, 4.36, 0.34], "Si87": [8.49, 1.17, 5.27], "Si88": [0.49, 6.15, 2.53], "Si89": [9.52, 6.41, 0.11], "Si90": [6.78, 9.85, 6.6], "Si91": [10.94, 2.48, 6.42], "Si92": [6.19, 9.74, 9.46], "Si93": [2.82, 10.85, 5.51], "Si94": [10.83, 2.22, 8.73], "Si95": [7.42, 7.27, 5.51], "Si96": [6.92, 2.29, 3.3], "Si97": [4.01, 0.77, 10.15], "Si98": [7.69, 5.04, 4.53], "Si99": [-0.05, 0.58, 4.32], "Si100": [3.54, 8.89, 10.19], "Si101": [3.5, 2.04, 7.45], "Si102": [8.02, 7.8, 8.29], "Si103": [5.09, 9.05, 4.19], "Si104": [0.59, 9.96, 1.65], "Si105": [10.56, 8.5, 9.36], "Si106": [3.0, 5.06, 1.48], "Si107": [4.04, 10.19, 7.76], "Si108": [3.27, 5.05, 8.63], "Si109": [5.71, 8.76, 1.49]}}, "gap_in_hse06_ev": 4.71, "gap_in_r2scan_ev": 3.81, "levels": [{"charges": "+2/+1", "above_valence_edge_in_hse06_ev": 0.28, "below_conduction_edge_in_hse06_ev": 4.43, "above_valence_edge_in_r2scan_ev": -0.37}, {"charges": "+1/0", "above_valence_edge_in_hse06_ev": 2.83, "below_conduction_edge_in_hse06_ev": 1.88, "above_valence_edge_in_r2scan_ev": 2.18}, {"charges": "0/−1", "above_valence_edge_in_hse06_ev": 3.2, "below_conduction_edge_in_hse06_ev": 1.51, "above_valence_edge_in_r2scan_ev": 2.66}], "vertical_levels": [{"from_charge": "+2", "to_charge": "+1", "above_valence_edge_in_hse06_ev": 2.7, "below_conduction_edge_in_hse06_ev": 2.02}, {"from_charge": "+1", "to_charge": "+2", "above_valence_edge_in_hse06_ev": -1.42, "below_conduction_edge_in_hse06_ev": 6.13, "notes_on_hse06": ["Here it lies within the valence band."]}, {"from_charge": "+1", "to_charge": "0", "above_valence_edge_in_hse06_ev": 3.75, "below_conduction_edge_in_hse06_ev": 0.97}, {"from_charge": "0", "to_charge": "+1", "above_valence_edge_in_hse06_ev": 1.88, "below_conduction_edge_in_hse06_ev": 2.83}, {"from_charge": "0", "to_charge": "−1", "above_valence_edge_in_hse06_ev": 4.84, "below_conduction_edge_in_hse06_ev": -0.13, "notes_on_hse06": ["Here it lies within the conduction band."]}], "u_by_charge_in_hse06_ev": {"+1": 2.55, "0": 0.37}, "neutral_formation_energy_as_first_relaxed_in_hse06_ev": 3.52, "neutral_formation_energy_as_first_relaxed_in_r2scan_ev": 3.67, "states_in_hse06": [{"charge": "+2", "unpaired_electrons": 1, "carriers": "on or beside the defect", "lowest_of_the_charges_tried_at_fermi_levels": "below 0.28 eV", "formation_energy_in_hse06_ev": 0.41, "formation_energy_in_r2scan_ev": 1.86, "correction_included_in_hse06_ev": 0.85, "atoms_with_most_spin": [{"atom": "Si80", "spin": 0.67, "from_where_the_vacancy_was_made_angstrom": 1.8, "bonds": "N at 1.73, N at 1.77, N at 1.79 Å"}], "unpaired_electrons_tried_in_either_method": [1], "starts": {"HSE06": 1, "r²SCAN": 16}, "largest_force_ev_per_angstrom": 0.01, "relaxed_positions_of_atoms_that_moved_over_0.15_angstrom": {"N19": [7.42, 4.23, 7.88], "N32": [9.63, 2.94, 7.78], "O44": [8.55, 6.7, 1.33], "O57": [0.19, 3.6, 6.09], "Si76": [8.35, 3.57, 9.12], "Si80": [6.13, 4.09, 1.85], "Si83": [8.41, 3.67, 6.61]}}, {"charge": "+1", "unpaired_electrons": 0, "carriers": "on or beside the defect", "lowest_of_the_charges_tried_at_fermi_levels": "above 0.28 eV and below 2.83 eV", "formation_energy_in_hse06_ev": 0.69, "formation_energy_in_r2scan_ev": 1.48, "correction_included_in_hse06_ev": 0.23, "unpaired_electrons_tried_in_either_method": [0, 2], "starts": {"HSE06": 1, "r²SCAN": 29}, "largest_force_ev_per_angstrom": 0.015, "relaxed_positions_of_atoms_that_moved_over_0.15_angstrom": {"N31": [4.52, 4.22, 1.87]}}, {"charge": "0", "unpaired_electrons": 1, "carriers": "on or beside the defect", "lowest_of_the_charges_tried_at_fermi_levels": "above 2.83 eV and below 3.20 eV", "formation_energy_in_hse06_ev": 3.52, "formation_energy_in_r2scan_ev": 3.67, "atoms_with_most_spin": [{"atom": "Si76", "spin": 0.34, "from_where_the_vacancy_was_made_angstrom": 1.6, "bonds": "O at 1.67, N at 1.78, N at 1.79 Å"}, {"atom": "Si80", "spin": 0.33, "from_where_the_vacancy_was_made_angstrom": 1.6, "bonds": "N at 1.82, N at 1.87, N at 1.88 Å"}], "unpaired_electrons_tried_in_either_method": [1], "starts": {"HSE06": 1, "r²SCAN": 18}, "largest_force_ev_per_angstrom": 0.032, "relaxed_positions_of_atoms_that_moved_over_0.15_angstrom": {"Si80": [6.25, 4.18, 1.7]}}, {"charge": "−1", "unpaired_electrons": 0, "carriers": "on or beside the defect", "lowest_of_the_charges_tried_at_fermi_levels": "above 3.20 eV", "formation_energy_in_hse06_ev": 6.73, "formation_energy_in_r2scan_ev": 6.32, "correction_included_in_hse06_ev": 0.19, "N_atoms_that_moved_over_1.2_angstrom_and_may_have_moved_the_defect": 1, "shortest_new_or_shortened_unbridged_contacts_between_the_films_cations": ["Si80–Si97 at 2.58 Å", "Si76–Si80 at 2.62 Å"], "unpaired_electrons_tried_in_either_method": [0], "starts": {"HSE06": 1, "r²SCAN": 17}, "largest_force_ev_per_angstrom": 0.03, "relaxed_positions_of_atoms_that_moved_over_0.15_angstrom": {"N4": [10.96, 3.15, 1.4], "N6": [0.12, 3.43, 9.69], "N8": [11.28, 5.12, 3.51], "N9": [8.83, 4.61, 10.35], "N11": [2.6, 4.87, 10.29], "N17": [9.1, 4.62, 5.58], "N18": [8.62, 0.24, 0.87], "N21": [6.53, 2.13, 1.52], "N30": [10.64, 1.19, 9.96], "N31": [4.31, 3.93, 1.54], "N32": [9.65, 2.81, 7.57], "N33": [2.21, 2.27, 0.28], "N34": [5.93, 0.28, 10.06], "N35": [-0.47, 5.66, 1.09], "N38": [0.98, 0.44, 1.65], "N40": [7.27, 4.03, 3.36], "N42": [3.56, 0.85, 8.65], "N43": [2.05, 3.81, 2.42], "O44": [8.44, 6.9, 1.38], "O64": [7.87, 2.15, 9.88], "Si66": [3.13, 2.66, 1.78], "Si70": [7.33, 1.24, 0.31], "Si72": [1.86, 3.39, 9.75], "Si75": [10.0, 10.76, 10.2], "Si76": [7.46, 3.74, 9.74], "Si80": [5.53, 3.21, 0.56], "Si84": [0.56, 1.73, 0.68], "Si86": [10.61, 4.36, 0.26], "Si89": [9.36, 6.41, 0.17], "Si96": [6.96, 2.42, 3.17], "Si97": [4.29, 0.93, 10.21]}}], "notes_on_the_results": {"warnings": ["In Si₃N₄, in both HSE06 and r²SCAN, a longer search lowered a few sites of defects in place of N by 2 eV or more, as the network rebonded about them, so these formation energies are the least settled."]}}